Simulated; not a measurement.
{"formula": "CsLiTiBr6", "space_group": "P312", "property": "band gap", "method": {"name": "HSE06, without phonons or spin–orbit coupling, but for the values that name the coupling", "program": "dft", "known_error": "We have no test on such crystals, and in our tests on other compounds of early transition metals HSE06 was usually wider than the measured gap, mostly an edge of absorption, by 0.4 to 1.0 eV."}, "notes": ["The change that spin–orbit coupling makes to the gap is from HSE06 made self-consistent with it."], "values": {"band_gap_eV": 2.85, "gap_type": "direct", "valence_top_at": "Γ", "conduction_bottom_at": "Γ", "least_direct_gap_eV": 2.85, "band_gap_with_spin_orbit_eV": 2.67, "least_direct_gap_with_spin_orbit_eV": 2.67}, "structure": {"cell": {"a": 6.72, "c": 8.084}, "sites": [["Cs", "1a", 0, 0, 0], ["Li", "1d", "1/3", "2/3", 0.5], ["Ti", "1f", "2/3", "1/3", 0.5], ["Br", "6l", 0.3731, 0.0186, 0.6804]], "relaxed_in": "r²SCAN+rVV10", "starting_structure": "a calculated one from the Alexandria database"}, "ground_state": {"method": "r²SCAN+rVV10", "program": "dft", "energy_above_hull_meV_per_atom": 71, "band_gap_eV": 1.96, "magnetic_order": "none"}, "notes_on_the_results": {"notes": ["The conduction bands are as low at M, to within 0.01 eV."]}, "run_times": {"this_property": ["HSE06 single point with band energies, 2 runs (9 atoms): 26 s (48 k-points, bands at 4 k-points) and 32 s (3×3×3 k-mesh, bands at 5 k-points) on 16 vCPUs (Intel Xeon).", "r²SCAN+SOC single point with band energies (9 atoms, 3×3×3 k-mesh, with a search for the band edges over many further k-points): 13 s on 16 vCPUs (Intel Xeon).", "HSE06+SOC single point with band energies (9 atoms, 3×3×3 k-mesh, bands at 2 k-points): 3.1 min on 16 vCPUs (Intel Xeon).", "r²SCAN single point, 2 runs (9 atoms): 12 s (48 k-points) and 19 s (150 k-points) on 4 vCPUs (Intel Xeon).", "r²SCAN single point with band energies, 2 runs (9 atoms, 48 k-points): 15 s (bands at 21 k-points) and 19 s (bands at 39 k-points) on 4 vCPUs (Intel Xeon).", "Together these used 73 vCPU-minutes."]}}